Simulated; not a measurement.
{"material": "amorphous Zn₅₁Ga₃₀Si₁₉ oxide", "family": "amorphous oxide semiconductors", "design": {"base": "Zn", "second": "Si", "second_percent": 19, "third": "Ga", "third_percent": 30, "fourth": null, "fourth_percent": 0}, "nominal_atomic_percent": {"Ga": 12.82, "O": 57.26, "Si": 8.12, "Zn": 21.79}, "method": "The learned potential PET-MAD-S 1.6 cooled 6 melts of about 99 atoms (starting temperature 2800 to 4100 K) at 62 to 91 K/ps, with its pressure corrected to DFT's, to 45% of their starting temperature, and then to 300 K in a few ps. r²SCAN+rVV10 then relaxed each glass's atoms and volume at 0 K. Springs kept the hot anions from pairing. So fast a quench leaves more disorder than a real glass has, and the composition may really crystallise or unmix. VASP then calculated the cells in r²SCAN+rVV10 at one k-point, without spin. A cell counts as relaxed if no force is over 0.15 eV/Å. A learned potential proposes how the ions follow a strain or a field, and directions in which it slides are pinned. That can leave one cell's modulus a fifth too high. The moduli are Voigt's averages, an upper bound. Neighbours are counted within 1.32 times the cation's usual distance to its three nearest anions, and their means are over the cations. The mean bond length averages each kind of bond's median. The formation energy is from the elements' crystals and molecules, whose runs had their own cutoff and k-meshes, with no correction. The electrons' responses are plain r²SCAN's. ε∞ is from our DFT code, by perturbation theory on a 3×3×3 mesh, with the cells as VASP had relaxed them. The ions' part of κ is VASP's, with Born charges from a finite field at one k-point. The spectrum is VASP's, of independent electrons on a 3×3×3 mesh, with the empty bands raised by HSE06's shift. Tauc's line is fitted where α is 30,000 to 200,000 per cm, and no gap is given where it ends well below the cells' lowest transitions. The index is at 633 nm, from our DFT code's ε∞, with that spectrum's dispersion.", "check_against_measurements": {"summary": "Against measurements on dense films and bulk glasses of oxides and oxynitrides, this method's mean error, and its root-mean-square error in a change, were: density 1% low and 5% (45 cases); Young's modulus 18% low and 21% (29 cases); index 1% high and 3% (34 cases); dielectric constant κ 3% low and 37% (76 cases); Tauc gap 13% low and 23% (31 cases, and 1 with no value). Over amorphous materials of all sorts, they were 1% high and 2% for 50 bond lengths, and 1% high and 13% for 53 coordination numbers. No formation energy or thermal conductivity was compared. Those cases had ε∞ from VASP's finite field at one k-point, so the index and κ with our DFT code's ε∞ haven't been compared with measurements.", "properties": {"density": {"bar": "met", "least_change_taken_as_resolved": "12%"}, "Young's modulus": {"bar": "missed, with an error in a change of 21% (23% among films), against a bar of 11% and 64% for predicting no change", "least_change_taken_as_resolved": "26%"}, "refractive index": {"bar": "missed, with an error in a change of 4.1% among films, against a bar of 3.5% and 19% for predicting no change", "least_change_taken_as_resolved": "7%"}, "dielectric constant κ": {"bar": "missed, with an error in a change of 37% (45% among films), against a bar of 15% and 90% for predicting no change", "least_change_taken_as_resolved": "57%"}, "mean bond length": {"bar": "missed, with an error in a change of 2.7% among films, against a bar of 2% and 22% for predicting no change", "least_change_taken_as_resolved": "4%"}, "mean coordination number": {"bar": "missed, with an error in a change of 13% (15% among films), against a bar of 10% and 69% for predicting no change", "least_change_taken_as_resolved": "17%"}}}, "density_g_per_cm3": {"mean": 4.702, "standard_error": 0.052, "cells": 6}, "youngs_modulus_gpa": {"mean": 88.207, "standard_error": 4.066, "cells": 6}, "refractive_index": {"mean": 1.863, "standard_error": 0.007, "cells": 4}, "static_dielectric_constant": {"mean": 10.42, "standard_error": 0.392, "cells": 4}, "mean_coordination": {"mean": 4.237, "standard_error": 0.023, "cells": 6}, "mean_bond_length_angstrom": {"mean": 1.89, "standard_error": 0.004, "cells": 6}, "formation_energy_ev_per_atom": {"mean": -2.033, "standard_error": 0.006, "cells": 6}, "reuss_lower_bound_on_youngs_modulus_gpa": 79.916, "neighbours": {"Ga": {"O": {"number": 4.316, "median_distance_angstrom": 1.871}}, "O": {"Ga": {"number": 0.968, "median_distance_angstrom": 1.871}, "Si": {"number": 0.566, "median_distance_angstrom": 1.633}, "Zn": {"number": 1.628, "median_distance_angstrom": 1.991}}, "Si": {"O": {"number": 4.0, "median_distance_angstrom": 1.633}}, "Zn": {"O": {"number": 4.279, "median_distance_angstrom": 1.991}}}, "notes_on_the_results": {"remarks": ["HSE06's highest filled and lowest empty levels at Γ, which may be a defect's, lie 3.63, 3.34, 3.32, 3.48 eV apart in the cells. It puts the six levels on each side of the gap 1.32 eV further apart, on average, than r²SCAN does.", "No Tauc gap is given, since the fitted line ends below the cells' lowest transitions.", "The cells' own indices are 1.868, 1.876, 1.845, 1.862, and those cells' mean density is 4.709 g/cm³."]}, "run_times": ["r²SCAN response to a field in our DFT code, 4 runs (96 to 103 atoms): 23 to 28 s each on one H100."]}